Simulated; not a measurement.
{"formula": "In3Sn2Bi", "space_group": "P2_1/m", "property": "relaxed structure and formation energy", "method": {"name": "r²SCAN", "program": "dft", "known_error": "On alloys and other crystals with few anions or none in our tests, it missed measured formation enthalpies by 0.05 eV per atom and volumes by 1.5% on average. Its competing phases and elements may have used any of our builds. Put on one zero, their energies agreed within 0.13 meV per atom in nine of ten, but about one magnetic run in fifty ended in another state."}, "notes": ["The hull is built from a list of measured and predicted phases of these elements, in the same method. Most of those were relaxed by a learned potential and then loosely by DFT, which in a few left the potential's cell as it was.", "Without spin–orbit coupling, which lowers free atoms of Tl, Pb, Bi and Po, the cohesive energy is too high.", "The states at the Fermi level are averaged over about 0.1 eV.", "A label such as In1 counts that element's sites, in the structure's order.", "The formation energy is relative to tetragonal In, grey Sn and rhombohedral Bi.", "Our list of phases has no other structure of this formula, so none was compared.", "r²SCAN puts grey tin, the reference for Sn, about 0.1 eV per atom too far below white tin, the metal (against the real difference in Mehl et al., arXiv:2010.07168). So a metal's formation energy can be about 0.1 eV too high for each Sn atom, as our fit to measured intermetallics also finds, with a wide scatter. That changes its energy above the hull only where elemental Sn is a competing phase."], "caution": "Some of these results are doubtful; see the notes after them.", "values": {"formation_energy_eV_per_atom": 0.042, "energy_above_hull_meV_per_atom": 78, "cohesive_energy_eV_per_atom": 2.62, "band_gap_eV": 0.0, "states_at_fermi_level_per_eV_per_atom": 0.45, "unenhanced_sommerfeld_coefficient_mJ_per_K2_per_mol_of_atoms": 1.06, "density_g_per_cm3": 7.77, "volume_Å3_per_atom": 28.15, "magnetic_order": "none", "formation_energy_with_spin_orbit_eV_per_atom": 0.043, "band_gap_with_spin_orbit_eV": 0.0, "states_at_fermi_level_with_spin_orbit_per_eV_per_atom": 0.45, "dimensions_of_bonding": 3, "is_polar": false, "nearest_neighbours_Å": {"Sn–Sn": 2.98, "In–In": 3.02, "In–Bi": 3.05, "In–Sn": 3.1}, "neighbours": {"In1": "6 In at 3.02 to 3.30 Å, 1 Bi at 3.05 Å and 1 Sn at 3.11 Å", "In2": "1 In at 3.02 Å, 3 Bi (1 at 3.12 and 2 at 3.25 Å) and 4 Sn (1 at 3.15, 1 at 3.23 and 2 at 3.39 Å)", "In3": "4 Sn (2 at 3.10 and 2 at 3.27 Å), 3 In (1 at 3.17 and 2 at 3.25 Å) and 1 Bi at 3.27 Å", "Sn1": "3 Sn (1 at 2.98 and 2 at 3.16 Å), 4 In (1 at 3.10, 1 at 3.15 and 2 at 3.39 Å) and 1 Bi at 3.35 Å", "Sn2": "1 Sn at 2.98 Å, 5 In at 3.10 to 3.27 Å and 2 Bi at 3.33 Å", "Bi": "5 In at 3.05 to 3.27 Å and 3 Sn (2 at 3.33 and 1 at 3.35 Å)"}, "lowest_mixture_of_other_formulas": [{"formula": "InBi", "space_group": "F-43m", "share_of_atoms": 0.333, "formation_energy_eV_per_atom": -0.087, "structure_is_from": "the Materials Project"}, {"formula": "In", "space_group": "Cmce", "share_of_atoms": 0.333, "formation_energy_eV_per_atom": -0.019, "lies_below_the_elements_reference": true, "structure_is_by_analogy": true}, {"formula": "Sn", "share_of_atoms": 0.333}], "energy_above_that_mixture_meV_per_atom": 78}, "structure": {"cell": {"a": 7.127, "b": 5.728, "c": 8.86, "beta": 110.91}, "sites": [["In", "2e", 0.0861, 0.25, 0.459], ["In", "2e", 0.7482, 0.25, 0.135], ["In", "2e", 0.7559, 0.25, 0.6215], ["Sn", "2e", 0.0724, 0.25, -0.0314], ["Sn", "2e", 0.4025, 0.25, 0.2913], ["Bi", "2e", 0.4166, 0.25, 0.7915]], "relaxed_in": "r²SCAN", "before_relaxation": {"source": "a calculated one from the Alexandria database", "space_group": "P2_1/m", "cell": {"a": 6.844, "b": 5.755, "c": 9.01, "beta": 105.45}, "sites": [["In", "2e", 0.0156, 0.25, 0.4098], ["In", "2e", 0.6824, 0.25, 0.0771], ["In", "2e", 0.8314, 0.25, 0.7208], ["Sn", "2e", 0.1396, 0.25, 0.0574], ["Sn", "2e", 0.4953, 0.25, 0.387], ["Bi", "2e", 0.3597, 0.25, 0.753]]}}, "notes_on_the_results": {"notes": ["DFT reaches this structure both by itself and after a learned potential has taken the relaxation's first steps. No distortion of lower symmetry was looked for, except any that an order of spins or orbitals brings, so the crystal may be unstable against one.", "The values with spin–orbit coupling rest on a further run, with no atom moved. All the others leave it out. The coupling's change in the states at the Fermi level is only rough, above all near a band's edge, since its tetrahedra aren't corrected for the bands' curvature.", "The crystal's relaxation moved far from the starting structure.", "The InBi in the mixture lies 63 meV per atom below a measured form, which is in space group P4/nmm (COD 9008957).", "No moments survive from a start with parallel spins."]}, "run_times": {"relaxation_and_ground_state": ["The learned potential PET-MAD, first guess at the structure, which DFT may not use (12 atoms): 17 s on 4 vCPUs (AMD EPYC).", "r²SCAN single point, 3 runs (12 atoms): from 11 s to 31 s (both of those: 36 k-points, spin-polarised) on 4 vCPUs, summing to 66 s.", "r²SCAN single point, 2 runs (12 atoms): 13 s (96 k-points, spin-polarised, light settings) and 15 s (270 k-points) on 16 vCPUs.", "r²SCAN relaxation, 4 runs (12 atoms): from 6 s (48 k-points, 2 steps) to 1.8 min (270 k-points, 7 steps) on 16 vCPUs, summing to 2.4 min.", "r²SCAN single point with band energies (12 atoms, 144 k-points, bands at 216 k-points): 12 s on 16 vCPUs (AMD EPYC).", "r²SCAN single point with density of states (12 atoms, 64 k-points, 512-point k-mesh for the density of states): 9 s on 16 vCPUs (AMD EPYC).", "r²SCAN+SOC single point with density of states (12 atoms, 64 k-points, 512-point k-mesh for the density of states): 43 s on 16 vCPUs (AMD EPYC).", "Together these used 69 vCPU-minutes."]}}